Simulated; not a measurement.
{"formula": "CaLaO(BO3)", "space_group": "Pnma", "property": "large polarons", "method": {"name": "r²SCAN, by Fröhlich's model and Feynman's solution of it, from the band masses, the Born charges and the vibrations at Γ", "program": "dft", "known_error": "In our tests on six simple semiconductors and halides, the electrons' coupling lay within 20% of the value that follows from measurements in five (listed by Devreese, arXiv:cond-mat/0004497) and was half of it in CuCl (whose measured phonon we took from memory), and holes, edges of d or f bands and compounds of Pb, Bi or Po weren't tested."}, "notes": ["Masses are in electron masses, at the polar phonons' energy from each band edge, and α is the Fröhlich coupling. The model leaves out short-range forces, which can trap a carrier whatever its α.", "The remaining notes are on the crystal's structure and ground state.", "The gap in r²SCAN is typically 20 to 30% too narrow, by our tests."], "caution": "Some of these results are doubtful; see the notes after them.", "structure": {"cell": {"a": 10.615, "b": 3.788, "c": 10.026}, "sites": [["Ca", "4c", 0.0764, 0.25, 0.1904], ["La", "4c", 0.1293, 0.25, 0.5802], ["B", "4c", 0.1875, 0.25, 0.872], ["O", "4c", 0.0621, 0.25, 0.8327], ["O", "4c", 0.2179, 0.25, 0.0065], ["O", "4c", 0.2813, 0.25, 0.7746], ["O", "4c", 0.4938, 0.25, 0.1072]], "relaxed_in": "r²SCAN", "starting_structure": "a guess, made by putting other elements into another crystal's structure, and relaxing or resizing it with learned potentials"}, "values": {"electron_frohlich_coupling": 2.88, "electron_polaron_binding_meV": 177, "electron_polaron_mass_m_e": 1.2, "hole_frohlich_coupling": 5.08, "hole_polaron_binding_meV": 316, "hole_polaron_mass_m_e": null, "mean_longitudinal_polar_phonon_meV": 58}, "ground_state": {"method": "r²SCAN", "program": "dft", "energy_above_hull_meV_per_atom": 29, "magnetic_order": "none"}, "notes_on_the_results": {"notes": ["ε∞ is 3.19 and ε₀ is 12.1, and 1/ε∞ − 1/ε₀, as a mean over directions, is 0.229. The longitudinal polar modes that screen most lie between 34 and 152 meV. One mean stands for them only roughly.", "Electrons, at Γ: the conductivity mass is 0.63, and α uses ⟨√m⟩² = 0.64. Summed over the polar modes, α is 2.88, and with a mean phonon of 59 meV the length √(ħ/2mω) is 10.0 Å. The polaron is bound by 177 meV, and its mass is 1.2.", "Holes, at Γ: the conductivity mass is 1.7, and α uses ⟨√m⟩² = 1.9. Summed over the polar modes, α is 5.08, and with a mean phonon of 58 meV the length √(ħ/2mω) is 5.9 Å. The polaron is bound by 316 meV, and its mass is 9.6. With the band's anisotropy, the coupling is taken to add to the polaron's mass as α = 5.70 would in a round band. By direction and band, the masses run from about 0.96 to 4.6 or more, so one mass stands for them only roughly. The polaron's mass counts as no value, since at so strong a coupling it rises steeply with any error in α, and the carrier may trap itself."]}, "run_times": {"this_property": ["r²SCAN DFPT Γ-point phonons, permittivity and Born charges with their ground state (28 atoms, 24 k-points, further k-points of its own for the field's response): 54 s on 16 vCPUs (AMD EPYC).", "r²SCAN single point with band energies (28 atoms, 24 k-points, bands at 56 k-points): 19 s on 16 vCPUs (AMD EPYC).", "Together these used 19 vCPU-minutes."]}}